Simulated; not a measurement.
{"material": "amorphous Si₀.₉Hf₀.₁O₁.₄₅N₀.₃₆ on 4H-SiC", "family": "amorphous insulators on GaN and silicon carbide", "design": {"channel": "4H-SiC", "host": "Si", "guest": "Hf", "share": 0.1, "nitrogen": 0.2}, "what": "one periodic stack of amorphous Si₀.₉Hf₀.₁O₁.₄₅N₀.₃₆ and 4H-SiC(0001), with two interfaces", "formula": "Hf4C120H24N16O66Si155", "method": "Quenched from the melt with the learned potential PET-MAD, and partly relaxed in r²SCAN with the channel's inner planes held. The barriers use this stack's line-up, HSE06 edges for the channel, and dielectric-dependent PBE0 edges for the vibrating glass. The channel is two mirrored halves, whose backs are capped with hydrogen and face each other across a gap.", "check_against_measurements": {"summary": "Barriers for holes were compared with 18 photoemission values from three groups, mostly of simple oxides on GaN. A change of insulator within one group's values was 0.63 eV off, against 1.03 eV for predicting no change, but among the metal oxides alone it was hardly better than predicting no change. Barriers for electrons failed the same check (1.6 eV off, no better than no change), and oxynitrides, the interface's own dipole and the other properties are unchecked.", "properties": {"barrier for holes": {"bar": "missed, with an error in a change of 0.63 eV, where 0.5 was allowed and predicting no change gives 1.03", "least_change_taken_as_resolved": "0.65 eV"}}, "failed": {"barrier for electrons": "an error in a change of 1.63 eV, against a bar of 0.50 and 1.60 for predicting no change"}}, "known_limit": "Against 12 measured cases on GaN and SiC, ten of this method's conduction edges were within about 0.8 eV, as often high as low. MgO's was about 3 eV too low, and that of an oxide of Al and Ti 1.5 eV too high. So a change in the barrier for electrons between insulators was no better than predicting none.", "caveats": ["By our own rule, a cell is partly crystallised if its cations' strongest Bragg peak is over half a perfect crystal's. Glassy ones have 0.15 to 0.4 of it, and some lie between.", "The hybrid's gaps of these glasses can miss those of real films by about 2 eV either way. Silica's is 9.9 eV against a measured 8.9 (Afanas'ev and Stesmans, 2000), and MgO's barriers on GaN are 2.3 eV for holes and 0.1 for electrons, against a measured 1.2 and 2.8 (Supardan and colleagues, 2019)."], "against_photoemission": "This very pair wasn't compared. In the check's SiO₂ on 4H-SiC, the insulator's conduction edge over the channel's valence edge is 0.13 eV above one group's measured value, and the barrier for holes is 0.88 eV above one group's measured value. Nitrogen moves the valence edge, and this design may miss by another amount.", "quench_ps": 13.8, "partly_crystallised": false, "strongest_bragg_peak_of_the_cations": 0.201, "barriers_ev": {"electrons": 3.207, "holes": 1.241}, "r2scan_gap_at_one_k_point_ev": 0.189, "largest_force_left_ev_angstrom": 0.166, "structure_from_learned_potential": {"lattice_angstrom": [[9.228, 5.328, 0.0], [-9.228, 5.328, 0.0], [0.0, 0.0, 45.938]], "sites_fractional": [["Si", 0.0057, 0.5073, 0.5957], ["Si", 0.1706, 0.8329, 0.5939], ["Si", 0.0002, 0.9983, 0.5949], ["Si", 0.1707, 0.3395, 0.5935], ["Si", 0.3329, 0.6663, 0.597], ["Si", 0.323, 0.1622, 0.5993], ["Si", 0.4988, 0.5079, 0.5987], ["Si", 0.673, 0.8445, 0.5972], ["Si", 0.4978, 0.0083, 0.5986], ["Si", 0.6682, 0.3265, 0.6001], ["Si", 0.8337, 0.6675, 0.5893], ["Si", 0.8479, 0.1736, 0.597], ["C", 0.1704, 0.668, 0.5809], ["C", 0.3329, 0.0042, 0.5826], ["C", 0.1652, 0.1673, 0.5822], ["C", 0.3381, 0.5047, 0.5817], ["C", 0.5008, 0.8381, 0.5851], ["C", 0.4993, 0.3339, 0.5879], ["C", 0.6679, 0.6715, 0.5838], ["C", 0.8376, 0.0039, 0.5821], ["C", 0.6721, 0.1665, 0.5842], ["C", 0.831, 0.4977, 0.5844], ["C", 0.0013, 0.8319, 0.5815], ["C", 0.0033, 0.3408, 0.5816], ["Si", 0.1681, 0.6665, 0.5409], ["Si", 0.3339, 0.0013, 0.5418], ["Si", 0.1667, 0.1667, 0.5414], ["Si", 0.3343, 0.5011, 0.5413], ["Si", 0.4999, 0.8349, 0.5427], ["Si", 0.4991, 0.3327, 0.5435], ["Si", 0.666, 0.6674, 0.5414], ["Si", 0.8337, 0.0013, 0.5414], ["Si", 0.6675, 0.1661, 0.5426], ["Si", 0.8324, 0.4984, 0.5415], ["Si", 0.0005, 0.8333, 0.5403], ["Si", 0.0003, 0.3346, 0.5411], ["C", 0.1667, 0.5, 0.5282], ["C", 0.3333, 0.8333, 0.5282], ["C", 0.1667, 1.0, 0.5282], ["C", 0.3333, 0.3333, 0.5282], ["C", 0.5, 0.6667, 0.5282], ["C", 0.5, 0.1667, 0.5282], ["C", 0.6667, 0.5, 0.5282], ["C", 0.8333, 0.8333, 0.5282], ["C", 0.6667, 1.0, 0.5282], ["C", 0.8333, 0.3333, 0.5282], ["C", 0.0, 0.6667, 0.5282], ["C", 0.0, 0.1667, 0.5282], ["Si", 0.1667, 0.5, 0.4869], ["Si", 0.3333, 0.8333, 0.4869], ["Si", 0.1667, 1.0, 0.4869], ["Si", 0.3333, 0.3333, 0.4869], ["Si", 0.5, 0.6667, 0.4869], ["Si", 0.5, 0.1667, 0.4869], ["Si", 0.6667, 0.5, 0.4869], ["Si", 0.8333, 0.8333, 0.4869], ["Si", 0.6667, 1.0, 0.4869], ["Si", 0.8333, 0.3333, 0.4869], ["Si", 0.0, 0.6667, 0.4869], ["Si", 0.0, 0.1667, 0.4869], ["C", 0.1667, 0.6667, 0.4732], ["C", 0.3333, 0.0, 0.4732], ["C", 0.1667, 0.1667, 0.4732], ["C", 0.3333, 0.5, 0.4732], ["C", 0.5, 0.8333, 0.4732], ["C", 0.5, 0.3333, 0.4732], ["C", 0.6667, 0.6667, 0.4732], ["C", 0.8333, 0.0, 0.4732], ["C", 0.6667, 0.1667, 0.4732], ["C", 0.8333, 0.5, 0.4732], ["C", 0.0, 0.8333, 0.4732], ["C", 0.0, 0.3333, 0.4732], ["Si", 0.1667, 0.6667, 0.4321], ["Si", 0.3333, 0.0, 0.4321], ["Si", 0.1667, 0.1667, 0.4321], ["Si", 0.3333, 0.5, 0.4321], ["Si", 0.5, 0.8333, 0.4321], ["Si", 0.5, 0.3333, 0.4321], ["Si", 0.6667, 0.6667, 0.4321], ["Si", 0.8333, 0.0, 0.4321], ["Si", 0.6667, 0.1667, 0.4321], ["Si", 0.8333, 0.5, 0.4321], ["Si", 0.0, 0.8333, 0.4321], ["Si", 0.0, 0.3333, 0.4321], ["C", 1.0, 0.5, 0.4185], ["C", 0.1667, 0.8333, 0.4185], ["C", 0.0, 0.0, 0.4185], ["C", 0.1667, 0.3333, 0.4185], ["C", 0.3333, 0.6667, 0.4185], ["C", 0.3333, 0.1667, 0.4185], ["C", 0.5, 0.5, 0.4185], ["C", 0.6667, 0.8333, 0.4185], ["C", 0.5, 1.0, 0.4185], ["C", 0.6667, 0.3333, 0.4185], ["C", 0.8333, 0.6667, 0.4185], ["C", 0.8333, 0.1667, 0.4185], ["Si", 1.0, 0.5, 0.3773], ["Si", 0.1667, 0.8333, 0.3773], ["Si", 0.0, 0.0, 0.3773], ["Si", 0.1667, 0.3333, 0.3773], ["Si", 0.3333, 0.6667, 0.3773], ["Si", 0.3333, 0.1667, 0.3773], ["Si", 0.5, 0.5, 0.3773], ["Si", 0.6667, 0.8333, 0.3773], ["Si", 0.5, 1.0, 0.3773], ["Si", 0.6667, 0.3333, 0.3773], ["Si", 0.8333, 0.6667, 0.3773], ["Si", 0.8333, 0.1667, 0.3773], ["C", 0.1667, 0.6667, 0.3636], ["C", 0.3333, 0.0, 0.3636], ["C", 0.1667, 0.1667, 0.3636], ["C", 0.3333, 0.5, 0.3636], ["C", 0.5, 0.8333, 0.3636], ["C", 0.5, 0.3333, 0.3636], ["C", 0.6667, 0.6667, 0.3636], ["C", 0.8333, 0.0, 0.3636], ["C", 0.6667, 0.1667, 0.3636], ["C", 0.8333, 0.5, 0.3636], ["C", 0.0, 0.8333, 0.3636], ["C", 0.0, 0.3333, 0.3636], ["H", 0.1667, 0.6667, 0.3403], ["H", 0.3333, 0.0, 0.3403], ["H", 0.1667, 0.1667, 0.3403], ["H", 0.3333, 0.5, 0.3403], ["H", 0.5, 0.8333, 0.3403], ["H", 0.5, 0.3333, 0.3403], ["H", 0.6667, 0.6667, 0.3403], ["H", 0.8333, 0.0, 0.3403], ["H", 0.6667, 0.1667, 0.3403], ["H", 0.8333, 0.5, 0.3403], ["H", 0.0, 0.8333, 0.3403], ["H", 0.0, 0.3333, 0.3403], ["Si", 0.993, 0.5002, 0.0019], ["Si", 0.1571, 0.831, 0.0008], ["Si", 0.0009, 0.0031, 0.0005], ["Si", 0.1579, 0.3318, 0.9971], ["Si", 0.3286, 0.6699, 1.0], ["Si", 0.3349, 0.1705, 0.0002], ["Si", 0.4911, 0.5051, 0.9999], ["Si", 0.664, 0.8399, 1.0], ["Si", 0.4914, 0.0017, 0.9976], ["Si", 0.6607, 0.3366, 0.0025], ["Si", 0.8262, 0.6675, 0.0022], ["Si", 0.8272, 0.1692, 0.9993], ["C", 0.1615, 0.6675, 0.0138], ["C", 0.3275, 0.9987, 0.0128], ["C", 0.167, 0.169, 0.013], ["C", 0.3252, 0.5012, 0.0132], ["C", 0.4965, 0.8383, 0.0129], ["C", 0.4957, 0.339, 0.014], ["C", 0.661, 0.6707, 0.0133], ["C", 0.8335, 0.0048, 0.0131], ["C", 0.6585, 0.1662, 0.0131], ["C", 0.8279, 0.5023, 0.0158], ["C", 0.994, 0.8334, 0.0145], ["C", 0.9931, 0.3332, 0.0133], ["Si", 0.166, 0.6667, 0.055], ["Si", 0.3329, 0.9996, 0.0546], ["Si", 0.1669, 0.1675, 0.0543], ["Si", 0.3315, 0.4998, 0.0543], ["Si", 0.4995, 0.8348, 0.0544], ["Si", 0.4988, 0.3346, 0.0551], ["Si", 0.6654, 0.6674, 0.0549], ["Si", 0.8337, 0.0012, 0.0546], ["Si", 0.665, 0.1658, 0.0546], ["Si", 0.8326, 0.5003, 0.0559], ["Si", 0.9991, 0.8333, 0.0554], ["Si", 0.9989, 0.3328, 0.0545], ["C", 0.1667, 0.5, 0.0684], ["C", 0.3333, 0.8333, 0.0684], ["C", 0.1667, 1.0, 0.0684], ["C", 0.3333, 0.3333, 0.0684], ["C", 0.5, 0.6667, 0.0684], ["C", 0.5, 0.1667, 0.0684], ["C", 0.6667, 0.5, 0.0684], ["C", 0.8333, 0.8333, 0.0684], ["C", 0.6667, 1.0, 0.0684], ["C", 0.8333, 0.3333, 0.0684], ["C", 0.0, 0.6667, 0.0684], ["C", 0.0, 0.1667, 0.0684], ["Si", 0.1667, 0.5, 0.1096], ["Si", 0.3333, 0.8333, 0.1096], ["Si", 0.1667, 1.0, 0.1096], ["Si", 0.3333, 0.3333, 0.1096], ["Si", 0.5, 0.6667, 0.1096], ["Si", 0.5, 0.1667, 0.1096], ["Si", 0.6667, 0.5, 0.1096], ["Si", 0.8333, 0.8333, 0.1096], ["Si", 0.6667, 1.0, 0.1096], ["Si", 0.8333, 0.3333, 0.1096], ["Si", 0.0, 0.6667, 0.1096], ["Si", 0.0, 0.1667, 0.1096], ["C", 0.1667, 0.6667, 0.1233], ["C", 0.3333, 0.0, 0.1233], ["C", 0.1667, 0.1667, 0.1233], ["C", 0.3333, 0.5, 0.1233], ["C", 0.5, 0.8333, 0.1233], ["C", 0.5, 0.3333, 0.1233], ["C", 0.6667, 0.6667, 0.1233], ["C", 0.8333, 0.0, 0.1233], ["C", 0.6667, 0.1667, 0.1233], ["C", 0.8333, 0.5, 0.1233], ["C", 0.0, 0.8333, 0.1233], ["C", 0.0, 0.3333, 0.1233], ["Si", 0.1667, 0.6667, 0.1644], ["Si", 0.3333, 0.0, 0.1644], ["Si", 0.1667, 0.1667, 0.1644], ["Si", 0.3333, 0.5, 0.1644], ["Si", 0.5, 0.8333, 0.1644], ["Si", 0.5, 0.3333, 0.1644], ["Si", 0.6667, 0.6667, 0.1644], ["Si", 0.8333, 0.0, 0.1644], ["Si", 0.6667, 0.1667, 0.1644], ["Si", 0.8333, 0.5, 0.1644], ["Si", 0.0, 0.8333, 0.1644], ["Si", 0.0, 0.3333, 0.1644], ["C", 1.0, 0.5, 0.178], ["C", 0.1667, 0.8333, 0.178], ["C", 0.0, 0.0, 0.178], ["C", 0.1667, 0.3333, 0.178], ["C", 0.3333, 0.6667, 0.178], ["C", 0.3333, 0.1667, 0.178], ["C", 0.5, 0.5, 0.178], ["C", 0.6667, 0.8333, 0.178], ["C", 0.5, 1.0, 0.178], ["C", 0.6667, 0.3333, 0.178], ["C", 0.8333, 0.6667, 0.178], ["C", 0.8333, 0.1667, 0.178], ["Si", 1.0, 0.5, 0.2192], ["Si", 0.1667, 0.8333, 0.2192], ["Si", 0.0, 0.0, 0.2192], ["Si", 0.1667, 0.3333, 0.2192], ["Si", 0.3333, 0.6667, 0.2192], ["Si", 0.3333, 0.1667, 0.2192], ["Si", 0.5, 0.5, 0.2192], ["Si", 0.6667, 0.8333, 0.2192], ["Si", 0.5, 1.0, 0.2192], ["Si", 0.6667, 0.3333, 0.2192], ["Si", 0.8333, 0.6667, 0.2192], ["Si", 0.8333, 0.1667, 0.2192], ["C", 0.1667, 0.6667, 0.233], ["C", 0.3333, 0.0, 0.233], ["C", 0.1667, 0.1667, 0.233], ["C", 0.3333, 0.5, 0.233], ["C", 0.5, 0.8333, 0.233], ["C", 0.5, 0.3333, 0.233], ["C", 0.6667, 0.6667, 0.233], ["C", 0.8333, 0.0, 0.233], ["C", 0.6667, 0.1667, 0.233], ["C", 0.8333, 0.5, 0.233], ["C", 0.0, 0.8333, 0.233], ["C", 0.0, 0.3333, 0.233], ["H", 0.1667, 0.6667, 0.2563], ["H", 0.3333, 0.0, 0.2563], ["H", 0.1667, 0.1667, 0.2563], ["H", 0.3333, 0.5, 0.2563], ["H", 0.5, 0.8333, 0.2563], ["H", 0.5, 0.3333, 0.2563], ["H", 0.6667, 0.6667, 0.2563], ["H", 0.8333, 0.0, 0.2563], ["H", 0.6667, 0.1667, 0.2563], ["H", 0.8333, 0.5, 0.2563], ["H", 0.0, 0.8333, 0.2563], ["H", 0.0, 0.3333, 0.2563], ["Si", 0.0235, 0.456, 0.7906], ["Si", 0.1449, 0.6664, 0.7453], ["Si", 0.918, 0.833, 0.8479], ["O", 0.3684, 0.1713, 0.9653], ["O", 0.0081, 0.9837, 0.9648], ["Si", 0.1827, 0.8514, 0.6969], ["O", 0.5645, 0.4404, 0.8717], ["O", 0.8186, 0.4809, 0.9208], ["Si", 0.7318, 0.5743, 0.7187], ["N", 0.0683, 0.9956, 0.8627], ["O", 0.707, 0.8327, 0.7387], ["O", 0.8455, 0.7357, 0.7081], ["O", 0.4018, 0.3473, 0.7956], ["N", 0.2084, 0.4792, 0.7931], ["Si", 0.6033, 0.9339, 0.8831], ["O", 0.4178, 0.355, 0.9207], ["O", 0.3438, 0.4816, 0.6808], ["N", 0.3108, 0.6539, 0.6347], ["O", 0.6727, 0.0539, 0.6649], ["O", 0.1197, 0.7858, 0.7291], ["O", 0.1415, 0.8306, 0.9647], ["Si", 0.1245, 0.3354, 0.9275], ["O", 0.3061, 0.1989, 0.8748], ["O", 0.1718, 0.2458, 0.8274], ["O", 0.8996, 0.1902, 0.6313], ["O", 0.5936, 0.2413, 0.8015], ["O", 0.2815, 0.1366, 0.6343], ["O", 0.4885, 0.5234, 0.9645], ["O", 0.956, 0.851, 0.9187], ["O", 0.0019, 0.9716, 0.6294], ["O", 0.9929, 0.7313, 0.8431], ["Si", 0.0475, 0.2705, 0.6515], ["Si", 0.1659, 0.6746, 0.6449], ["O", 0.0192, 0.5358, 0.6307], ["Si", 0.7297, 0.2988, 0.7149], ["O", 0.678, 0.5843, 0.7518], ["Si", 0.4127, 0.4425, 0.7095], ["Si", 0.1444, 0.184, 0.735], ["O", 0.9921, 0.3578, 0.9144], ["Si", 0.5958, 0.6097, 0.8753], ["O", 0.1186, 0.3134, 0.7237], ["Si", 0.0827, 0.9136, 0.9436], ["O", 0.8491, 0.8728, 0.8202], ["O", 0.8061, 0.4762, 0.7164], ["O", 0.1494, 0.2124, 0.7708], ["Hf", 0.4333, 0.1448, 0.7256], ["N", 0.6388, 0.2192, 0.7458], ["Hf", 0.6683, 0.8857, 0.8097], ["N", 0.5932, 0.2251, 0.6898], ["N", 0.7041, 0.9855, 0.9128], ["O", 0.1032, 0.644, 0.9155], ["Hf", 0.3002, 0.6994, 0.9235], ["O", 0.1791, 0.351, 0.6283], ["O", 0.121, 0.9368, 0.6775], ["Si", 0.8553, 0.8915, 0.7171], ["Hf", 0.7568, 0.8224, 0.9278], ["Si", 0.3695, 0.7093, 0.8542], ["N", 0.4267, 0.8222, 0.8847], ["Si", 0.0385, 0.3847, 0.7083], ["O", 0.3281, 0.6907, 0.9651], ["Si", 0.4067, 0.0992, 0.9379], ["O", 0.089, 0.1639, 0.6685], ["O", 0.1603, 0.7115, 0.6781], ["N", 0.532, 0.7034, 0.7844], ["O", 0.6719, 0.3582, 0.9669], ["O", 0.7954, 0.153, 0.9636], ["Si", 0.4257, 0.203, 0.7953], ["Si", 0.5889, 0.6729, 0.7519], ["Si", 0.4373, 0.5087, 0.931], ["O", 0.3492, 0.964, 0.7032], ["O", 0.0289, 0.5841, 0.7709], ["Si", 0.6048, 0.1576, 0.6576], ["O", 0.3626, 0.1035, 0.7673], ["Si", 0.6605, 0.0115, 0.948], ["N", 0.1387, 0.314, 0.9621], ["O", 0.4968, 0.5509, 0.6328], ["O", 0.6773, 0.0484, 0.7898], ["Si", 0.6978, 0.2065, 0.7791], ["O", 0.3008, 0.7311, 0.763], ["N", 0.6671, 0.8627, 0.9628], ["O", 0.4721, 0.6278, 0.8565], ["O", 0.9647, 0.5038, 0.9668], ["O", 0.8183, 0.6488, 0.9653], ["N", 0.2297, 0.0156, 0.9214], ["O", 0.7662, 0.7346, 0.8684], ["O", 0.6847, 0.3041, 0.6349], ["Si", 0.9635, 0.4888, 0.9067], ["O", 0.5272, 0.7564, 0.6739], ["Si", 0.4652, 0.3024, 0.8926], ["O", 0.1712, 0.8157, 0.6287], ["Si", 0.418, 0.6081, 0.6566], ["O", 0.581, 0.4964, 0.6998], ["N", 0.326, 0.2642, 0.7208], ["Si", 0.2374, 0.3287, 0.7954], ["O", 0.0532, 0.3911, 0.6729], ["O", 0.5069, 0.1893, 0.9085], ["N", 0.2838, 0.5035, 0.918], ["O", 0.9258, 0.4952, 0.8734], ["O", 0.9838, 0.4918, 0.8218], ["Si", 0.8174, 0.4981, 0.955], ["Si", 0.2086, 0.131, 0.8421], ["O", 0.4833, 0.0418, 0.6329], ["Si", 0.1297, 0.0507, 0.6539], ["N", 0.0132, 0.0176, 0.7288], ["Si", 0.3552, 0.6606, 0.7881], ["O", 0.1031, 0.1893, 0.9086], ["O", 0.1179, 0.5448, 0.7217], ["O", 0.3202, 0.1053, 0.8234], ["O", 0.6968, 0.8634, 0.6317], ["N", 0.5836, 0.6418, 0.9115], ["O", 0.4367, 0.5662, 0.7344], ["O", 0.879, 0.3059, 0.7819], ["N", 0.4957, 0.0113, 0.9554], ["O", 0.6693, 0.9543, 0.8518], ["Si", 0.676, 0.9048, 0.6653], ["O", 0.4017, 0.7655, 0.8201], ["Si", 0.152, 0.0789, 0.8959], ["Si", 0.0282, 0.5998, 0.8483], ["O", 0.8063, 0.9334, 0.6861], ["O", 0.8676, 0.2768, 0.7121], ["O", 0.1953, 0.6404, 0.8568]]}, "structure_after_r2scan": {"lattice_angstrom": [[9.228, 5.328, 0.0], [-9.228, 5.328, 0.0], [0.0, 0.0, 45.938]], "sites_fractional": [["Si", 0.0073, 0.5046, 0.5959], ["Si", 0.1732, 0.83, 0.5943], ["Si", 0.0024, 0.9953, 0.5952], ["Si", 0.1725, 0.3362, 0.5936], ["Si", 0.3352, 0.663, 0.5974], ["Si", 0.3256, 0.1599, 0.5994], ["Si", 0.5006, 0.5045, 0.5984], ["Si", 0.675, 0.8408, 0.5973], ["Si", 0.5004, 0.0053, 0.5987], ["Si", 0.6702, 0.3232, 0.6004], ["Si", 0.8355, 0.6657, 0.5896], ["Si", 0.8503, 0.1709, 0.5972], ["C", 0.1722, 0.6654, 0.581], ["C", 0.335, 0.0019, 0.5828], ["C", 0.1671, 0.1648, 0.5822], ["C", 0.3393, 0.5017, 0.5816], ["C", 0.5027, 0.8354, 0.5852], ["C", 0.5015, 0.3315, 0.5879], ["C", 0.6693, 0.6686, 0.5834], ["C", 0.8393, 0.0012, 0.5823], ["C", 0.6741, 0.1641, 0.5841], ["C", 0.8324, 0.4955, 0.5845], ["C", 0.0037, 0.8296, 0.5815], ["C", 0.0053, 0.3386, 0.5817], ["Si", 0.1685, 0.666, 0.5411], ["Si", 0.3341, 0.0007, 0.542], ["Si", 0.1668, 0.1662, 0.5416], ["Si", 0.3344, 0.5006, 0.5415], ["Si", 0.5002, 0.8343, 0.543], ["Si", 0.4994, 0.332, 0.5437], ["Si", 0.6663, 0.6669, 0.5414], ["Si", 0.8342, 0.0009, 0.5417], ["Si", 0.6678, 0.1655, 0.5427], ["Si", 0.8325, 0.4981, 0.5416], ["Si", 0.0008, 0.833, 0.5405], ["Si", 0.0007, 0.3344, 0.5414], ["C", 0.1667, 0.5, 0.5282], ["C", 0.3333, 0.8333, 0.5282], ["C", 0.1667, 1.0, 0.5282], ["C", 0.3333, 0.3333, 0.5282], ["C", 0.5, 0.6667, 0.5282], ["C", 0.5, 0.1667, 0.5282], ["C", 0.6667, 0.5, 0.5282], ["C", 0.8333, 0.8333, 0.5282], ["C", 0.6667, 1.0, 0.5282], ["C", 0.8333, 0.3333, 0.5282], ["C", 0.0, 0.6667, 0.5282], ["C", 0.0, 0.1667, 0.5282], ["Si", 0.1667, 0.5, 0.4869], ["Si", 0.3333, 0.8333, 0.4869], ["Si", 0.1667, 1.0, 0.4869], ["Si", 0.3333, 0.3333, 0.4869], ["Si", 0.5, 0.6667, 0.4869], ["Si", 0.5, 0.1667, 0.4869], ["Si", 0.6667, 0.5, 0.4869], ["Si", 0.8333, 0.8333, 0.4869], ["Si", 0.6667, 1.0, 0.4869], ["Si", 0.8333, 0.3333, 0.4869], ["Si", 0.0, 0.6667, 0.4869], ["Si", 0.0, 0.1667, 0.4869], ["C", 0.1667, 0.6667, 0.4732], ["C", 0.3333, 0.0, 0.4732], ["C", 0.1667, 0.1667, 0.4732], ["C", 0.3333, 0.5, 0.4732], ["C", 0.5, 0.8333, 0.4732], ["C", 0.5, 0.3333, 0.4732], ["C", 0.6667, 0.6667, 0.4732], ["C", 0.8333, 0.0, 0.4732], ["C", 0.6667, 0.1667, 0.4732], ["C", 0.8333, 0.5, 0.4732], ["C", 0.0, 0.8333, 0.4732], ["C", 0.0, 0.3333, 0.4732], ["Si", 0.1667, 0.6667, 0.4321], ["Si", 0.3333, 0.0, 0.4321], ["Si", 0.1667, 0.1667, 0.4321], ["Si", 0.3333, 0.5, 0.4321], ["Si", 0.5, 0.8333, 0.4321], ["Si", 0.5, 0.3333, 0.4321], ["Si", 0.6667, 0.6667, 0.4321], ["Si", 0.8333, 0.0, 0.4321], ["Si", 0.6667, 0.1667, 0.4321], ["Si", 0.8333, 0.5, 0.4321], ["Si", 0.0, 0.8333, 0.4321], ["Si", 0.0, 0.3333, 0.4321], ["C", 1.0, 0.5, 0.4185], ["C", 0.1667, 0.8333, 0.4185], ["C", 0.0, 0.0, 0.4185], ["C", 0.1667, 0.3333, 0.4185], ["C", 0.3333, 0.6667, 0.4185], ["C", 0.3333, 0.1667, 0.4185], ["C", 0.5, 0.5, 0.4185], ["C", 0.6667, 0.8333, 0.4185], ["C", 0.5, 1.0, 0.4185], ["C", 0.6667, 0.3333, 0.4185], ["C", 0.8333, 0.6667, 0.4185], ["C", 0.8333, 0.1667, 0.4185], ["Si", 1.0, 0.5, 0.3773], ["Si", 0.1667, 0.8333, 0.3773], ["Si", 0.0, 0.0, 0.3773], ["Si", 0.1667, 0.3333, 0.3773], ["Si", 0.3333, 0.6667, 0.3773], ["Si", 0.3333, 0.1667, 0.3773], ["Si", 0.5, 0.5, 0.3773], ["Si", 0.6667, 0.8333, 0.3773], ["Si", 0.5, 1.0, 0.3773], ["Si", 0.6667, 0.3333, 0.3773], ["Si", 0.8333, 0.6667, 0.3773], ["Si", 0.8333, 0.1667, 0.3773], ["C", 0.1667, 0.6667, 0.3636], ["C", 0.3333, 0.0, 0.3636], ["C", 0.1667, 0.1667, 0.3636], ["C", 0.3333, 0.5, 0.3636], ["C", 0.5, 0.8333, 0.3636], ["C", 0.5, 0.3333, 0.3636], ["C", 0.6667, 0.6667, 0.3636], ["C", 0.8333, 0.0, 0.3636], ["C", 0.6667, 0.1667, 0.3636], ["C", 0.8333, 0.5, 0.3636], ["C", 0.0, 0.8333, 0.3636], ["C", 0.0, 0.3333, 0.3636], ["H", 0.1667, 0.6667, 0.3403], ["H", 0.3333, 0.0, 0.3403], ["H", 0.1667, 0.1667, 0.3403], ["H", 0.3333, 0.5, 0.3403], ["H", 0.5, 0.8333, 0.3403], ["H", 0.5, 0.3333, 0.3403], ["H", 0.6667, 0.6667, 0.3403], ["H", 0.8333, 0.0, 0.3403], ["H", 0.6667, 0.1667, 0.3403], ["H", 0.8333, 0.5, 0.3403], ["H", 0.0, 0.8333, 0.3403], ["H", 0.0, 0.3333, 0.3403], ["Si", 0.9942, 0.4982, 0.0019], ["Si", 0.1585, 0.8289, 0.001], ["Si", 0.0011, 0.9998, 0.0003], ["Si", 0.159, 0.3284, 0.9969], ["Si", 0.3295, 0.6675, 0.9995], ["Si", 0.336, 0.1674, 0.0002], ["Si", 0.492, 0.5013, 0.9999], ["Si", 0.6645, 0.836, 0.0001], ["Si", 0.4933, 0.9991, 0.9976], ["Si", 0.662, 0.3344, 0.0023], ["Si", 0.827, 0.6646, 0.002], ["Si", 0.8278, 0.1657, 0.9993], ["C", 0.1627, 0.6653, 0.0138], ["C", 0.3286, 0.9963, 0.0131], ["C", 0.1677, 0.166, 0.0129], ["C", 0.3264, 0.499, 0.0129], ["C", 0.4971, 0.8355, 0.013], ["C", 0.4966, 0.3363, 0.014], ["C", 0.6617, 0.6672, 0.0133], ["C", 0.8342, 0.002, 0.0133], ["C", 0.6599, 0.1647, 0.0132], ["C", 0.829, 0.5002, 0.0157], ["C", 0.9944, 0.8307, 0.0145], ["C", 0.9944, 0.3311, 0.0131], ["Si", 0.1662, 0.6662, 0.0549], ["Si", 0.333, 0.999, 0.0546], ["Si", 0.1672, 0.1668, 0.0542], ["Si", 0.3316, 0.4994, 0.0541], ["Si", 0.4995, 0.8342, 0.0543], ["Si", 0.4989, 0.3341, 0.055], ["Si", 0.6656, 0.6668, 0.0548], ["Si", 0.8341, 0.0008, 0.0545], ["Si", 0.6651, 0.1656, 0.0545], ["Si", 0.8326, 0.5, 0.0558], ["Si", 0.999, 0.8327, 0.0553], ["Si", 0.999, 0.3324, 0.0543], ["C", 0.1667, 0.5, 0.0684], ["C", 0.3333, 0.8333, 0.0684], ["C", 0.1667, 1.0, 0.0684], ["C", 0.3333, 0.3333, 0.0684], ["C", 0.5, 0.6667, 0.0684], ["C", 0.5, 0.1667, 0.0684], ["C", 0.6667, 0.5, 0.0684], ["C", 0.8333, 0.8333, 0.0684], ["C", 0.6667, 1.0, 0.0684], ["C", 0.8333, 0.3333, 0.0684], ["C", 0.0, 0.6667, 0.0684], ["C", 0.0, 0.1667, 0.0684], ["Si", 0.1667, 0.5, 0.1096], ["Si", 0.3333, 0.8333, 0.1096], ["Si", 0.1667, 1.0, 0.1096], ["Si", 0.3333, 0.3333, 0.1096], ["Si", 0.5, 0.6667, 0.1096], ["Si", 0.5, 0.1667, 0.1096], ["Si", 0.6667, 0.5, 0.1096], ["Si", 0.8333, 0.8333, 0.1096], ["Si", 0.6667, 1.0, 0.1096], ["Si", 0.8333, 0.3333, 0.1096], ["Si", 0.0, 0.6667, 0.1096], ["Si", 0.0, 0.1667, 0.1096], ["C", 0.1667, 0.6667, 0.1233], ["C", 0.3333, 0.0, 0.1233], ["C", 0.1667, 0.1667, 0.1233], ["C", 0.3333, 0.5, 0.1233], ["C", 0.5, 0.8333, 0.1233], ["C", 0.5, 0.3333, 0.1233], ["C", 0.6667, 0.6667, 0.1233], ["C", 0.8333, 0.0, 0.1233], ["C", 0.6667, 0.1667, 0.1233], ["C", 0.8333, 0.5, 0.1233], ["C", 0.0, 0.8333, 0.1233], ["C", 0.0, 0.3333, 0.1233], ["Si", 0.1667, 0.6667, 0.1644], ["Si", 0.3333, 0.0, 0.1644], ["Si", 0.1667, 0.1667, 0.1644], ["Si", 0.3333, 0.5, 0.1644], ["Si", 0.5, 0.8333, 0.1644], ["Si", 0.5, 0.3333, 0.1644], ["Si", 0.6667, 0.6667, 0.1644], ["Si", 0.8333, 0.0, 0.1644], ["Si", 0.6667, 0.1667, 0.1644], ["Si", 0.8333, 0.5, 0.1644], ["Si", 0.0, 0.8333, 0.1644], ["Si", 0.0, 0.3333, 0.1644], ["C", 1.0, 0.5, 0.178], ["C", 0.1667, 0.8333, 0.178], ["C", 0.0, 0.0, 0.178], ["C", 0.1667, 0.3333, 0.178], ["C", 0.3333, 0.6667, 0.178], ["C", 0.3333, 0.1667, 0.178], ["C", 0.5, 0.5, 0.178], ["C", 0.6667, 0.8333, 0.178], ["C", 0.5, 1.0, 0.178], ["C", 0.6667, 0.3333, 0.178], ["C", 0.8333, 0.6667, 0.178], ["C", 0.8333, 0.1667, 0.178], ["Si", 1.0, 0.5, 0.2192], ["Si", 0.1667, 0.8333, 0.2192], ["Si", 0.0, 0.0, 0.2192], ["Si", 0.1667, 0.3333, 0.2192], ["Si", 0.3333, 0.6667, 0.2192], ["Si", 0.3333, 0.1667, 0.2192], ["Si", 0.5, 0.5, 0.2192], ["Si", 0.6667, 0.8333, 0.2192], ["Si", 0.5, 1.0, 0.2192], ["Si", 0.6667, 0.3333, 0.2192], ["Si", 0.8333, 0.6667, 0.2192], ["Si", 0.8333, 0.1667, 0.2192], ["C", 0.1667, 0.6667, 0.233], ["C", 0.3333, 0.0, 0.233], ["C", 0.1667, 0.1667, 0.233], ["C", 0.3333, 0.5, 0.233], ["C", 0.5, 0.8333, 0.233], ["C", 0.5, 0.3333, 0.233], ["C", 0.6667, 0.6667, 0.233], ["C", 0.8333, 0.0, 0.233], ["C", 0.6667, 0.1667, 0.233], ["C", 0.8333, 0.5, 0.233], ["C", 0.0, 0.8333, 0.233], ["C", 0.0, 0.3333, 0.233], ["H", 0.1667, 0.6667, 0.2563], ["H", 0.3333, 0.0, 0.2563], ["H", 0.1667, 0.1667, 0.2563], ["H", 0.3333, 0.5, 0.2563], ["H", 0.5, 0.8333, 0.2563], ["H", 0.5, 0.3333, 0.2563], ["H", 0.6667, 0.6667, 0.2563], ["H", 0.8333, 0.0, 0.2563], ["H", 0.6667, 0.1667, 0.2563], ["H", 0.8333, 0.5, 0.2563], ["H", 0.0, 0.8333, 0.2563], ["H", 0.0, 0.3333, 0.2563], ["Si", 0.0371, 0.4398, 0.7903], ["Si", 0.1587, 0.6548, 0.7454], ["Si", 0.9296, 0.8189, 0.8483], ["O", 0.3729, 0.1662, 0.9656], ["O", 0.0059, 0.9757, 0.9645], ["Si", 0.1878, 0.8429, 0.6977], ["O", 0.5772, 0.4298, 0.8725], ["O", 0.8238, 0.4753, 0.9202], ["Si", 0.7446, 0.5628, 0.7176], ["N", 0.0787, 0.9843, 0.8627], ["O", 0.7216, 0.8208, 0.7387], ["O", 0.8581, 0.7247, 0.7069], ["O", 0.416, 0.3328, 0.7959], ["N", 0.222, 0.464, 0.7927], ["Si", 0.6121, 0.923, 0.8828], ["O", 0.4216, 0.3452, 0.9202], ["O", 0.3541, 0.4719, 0.6806], ["N", 0.3131, 0.647, 0.6352], ["O", 0.6803, 0.0443, 0.6641], ["O", 0.1304, 0.7747, 0.7301], ["O", 0.1428, 0.8263, 0.9651], ["Si", 0.1287, 0.3264, 0.9272], ["O", 0.3153, 0.1893, 0.8745], ["O", 0.183, 0.2307, 0.8267], ["O", 0.9044, 0.1863, 0.6313], ["O", 0.6064, 0.2253, 0.8022], ["O", 0.2867, 0.1336, 0.6344], ["O", 0.49, 0.5137, 0.9645], ["O", 0.9592, 0.8392, 0.9189], ["O", 0.0088, 0.9663, 0.6296], ["O", 0.0069, 0.7193, 0.8441], ["Si", 0.0521, 0.2639, 0.6517], ["Si", 0.1684, 0.6686, 0.6453], ["O", 0.0211, 0.5318, 0.6309], ["Si", 0.7451, 0.2885, 0.7155], ["O", 0.6921, 0.5716, 0.7509], ["Si", 0.4255, 0.4305, 0.7088], ["Si", 0.1572, 0.1713, 0.7341], ["O", 0.9945, 0.3477, 0.9149], ["Si", 0.608, 0.5988, 0.876], ["O", 0.1369, 0.3057, 0.7233], ["Si", 0.0854, 0.9082, 0.9436], ["O", 0.8592, 0.856, 0.8206], ["O", 0.8204, 0.466, 0.7156], ["O", 0.1647, 0.1987, 0.77], ["Hf", 0.4467, 0.133, 0.7256], ["N", 0.6542, 0.2089, 0.7463], ["Hf", 0.6798, 0.8708, 0.8094], ["N", 0.6076, 0.2144, 0.6905], ["N", 0.7081, 0.9757, 0.9131], ["O", 0.1069, 0.6341, 0.9148], ["Hf", 0.3034, 0.689, 0.9225], ["O", 0.1828, 0.3455, 0.6284], ["O", 0.1328, 0.9323, 0.6773], ["Si", 0.8682, 0.8805, 0.7165], ["Hf", 0.7622, 0.8129, 0.9289], ["Si", 0.3795, 0.6938, 0.8544], ["N", 0.4354, 0.809, 0.8845], ["Si", 0.0546, 0.377, 0.7087], ["O", 0.3291, 0.6862, 0.9645], ["Si", 0.41, 0.0917, 0.9384], ["O", 0.0924, 0.1564, 0.6686], ["O", 0.157, 0.7012, 0.6784], ["N", 0.5443, 0.6881, 0.7841], ["O", 0.6757, 0.3562, 0.9667], ["O", 0.7962, 0.1455, 0.9638], ["Si", 0.4397, 0.1886, 0.7955], ["Si", 0.6027, 0.6602, 0.7514], ["Si", 0.4427, 0.4992, 0.9307], ["O", 0.3563, 0.9519, 0.7032], ["O", 0.0385, 0.5632, 0.7697], ["Si", 0.6141, 0.1506, 0.6577], ["O", 0.3771, 0.0911, 0.7672], ["Si", 0.6631, 0.0031, 0.9479], ["N", 0.1403, 0.3054, 0.962], ["O", 0.5012, 0.5472, 0.6324], ["O", 0.6861, 0.0318, 0.7898], ["Si", 0.7108, 0.1924, 0.7794], ["O", 0.3122, 0.7191, 0.7639], ["N", 0.6674, 0.8546, 0.963], ["O", 0.482, 0.6123, 0.8573], ["O", 0.9669, 0.502, 0.9668], ["O", 0.8186, 0.6448, 0.9649], ["N", 0.2335, 0.0105, 0.9219], ["O", 0.7784, 0.7221, 0.8692], ["O", 0.6893, 0.2983, 0.635], ["Si", 0.9669, 0.4784, 0.9062], ["O", 0.5323, 0.7483, 0.674], ["Si", 0.4728, 0.2924, 0.8927], ["O", 0.1787, 0.8117, 0.629], ["Si", 0.4219, 0.6003, 0.6568], ["O", 0.5939, 0.4856, 0.6986], ["N", 0.3396, 0.2516, 0.7197], ["Si", 0.2514, 0.3141, 0.7947], ["O", 0.0612, 0.3852, 0.6732], ["O", 0.5121, 0.1795, 0.9092], ["N", 0.2883, 0.4938, 0.9181], ["O", 0.9317, 0.478, 0.8726], ["O", 0.0014, 0.4834, 0.8212], ["Si", 0.8204, 0.4951, 0.9544], ["Si", 0.2197, 0.1167, 0.8415], ["O", 0.4897, 0.0371, 0.6332], ["Si", 0.1362, 0.0452, 0.6542], ["N", 0.0272, 0.0056, 0.7277], ["Si", 0.3677, 0.6453, 0.7881], ["O", 0.1091, 0.1821, 0.9079], ["O", 0.1403, 0.5391, 0.7211], ["O", 0.3326, 0.0902, 0.8235], ["O", 0.7022, 0.8549, 0.6317], ["N", 0.5924, 0.6312, 0.9121], ["O", 0.4512, 0.5538, 0.7338], ["O", 0.8912, 0.2879, 0.7833], ["N", 0.5002, 0.0078, 0.9562], ["O", 0.6793, 0.9398, 0.8517], ["Si", 0.6825, 0.8948, 0.6654], ["O", 0.412, 0.748, 0.8204], ["Si", 0.1599, 0.0726, 0.8954], ["Si", 0.0404, 0.5856, 0.8483], ["O", 0.8126, 0.9201, 0.6859], ["O", 0.8849, 0.2682, 0.7138], ["O", 0.2047, 0.6201, 0.8579]]}, "definitions": "The barrier for holes is the channel's valence edge less the insulator's, and that for electrons is the insulator's conduction edge less the channel's. By our own rule, the glass's valence edge passes over one filled level for every 20 anions, which in oxides usually puts it 0.2 to 0.7 eV under the highest, and with nitrogen can put it further. Its conduction edge passes over up to as many empty levels that are spread over fewer than ten atoms.", "run_times": ["r²SCAN and HSE06 on the channel's crystal (8 atoms): 8 s on 16 vCPUs (Intel Xeon).", "melt, quench and vibrations of the glass with PET-MAD, 6 runs (113 atoms): 2,670 to 3,103 s each on 4 vCPUs (AMD EPYC).", "r²SCAN relaxation of the glass in the DFT code, 6 runs (113 atoms): 217 to 506 s each on 16 vCPUs (Intel Xeon).", "levels of the glass in the DFT code, once with HSE06 and twice with dielectric-dependent PBE0, 6 runs (113 atoms): 261 to 676 s each on 16 vCPUs (Intel Xeon).", "melt and quench of the insulator on the channel with PET-MAD, 10 runs (289 atoms): 1,515 to 3,102 s each on 16 vCPUs (AMD EPYC).", "r²SCAN relaxation of the stack in the DFT code, 10 runs (385 atoms): 220 to 1,001 s each on 16 vCPUs (Intel Xeon)."]}